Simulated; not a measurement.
{"formula": "Ba2InHfO6", "space_group": "Fm-3m", "property": "magnetic ground state among collinear orders", "method": {"name": "r²SCAN", "program": "dft", "known_error": "On oxides and halides that come out as metals without a U in our tests, it told rightly whether a magnet has a net moment or is an antiferromagnet in 25 of 44, and gave moments to 32 of 38 that have no magnetic order. Its competing phases and elements may have used any of our builds. Put on one zero, their energies agreed within 0.13 meV per atom in nine of ten, but about one magnetic run in fifty ended in another state."}, "notes": ["The moments are spins alone, and a site's is that within a sphere whose radius is about 0.4 of its atom's shortest bond.", "The values with spin–orbit coupling rest on a further run, with no atom moved and the spins started along c. All the others leave it out.", "r²SCAN can give a metal moments that are too large, or that the real one lacks, and can choose the wrong order."], "caution": "Some of these results are doubtful; see the notes after them.", "values": {"magnetic_order": "ferromagnetic", "kind_of_order_is_decided_in_this_method": true, "net_moment_μB_per_formula_unit": 1.0, "magnetisation_T": 0.078, "site_moments_μB": {"O": 0.17}, "spin_polarisation_at_fermi_level_percent": -99, "whole_band_gap_of_the_insulating_spin_eV": 5.55, "with_spin_orbit": {"sizes_of_spin_moments_μB": {"O": 0.17}, "net_spin_moment_μB_per_formula_unit": 0.99}, "without_it_on_the_same_k_points": {"sizes_of_spin_moments_μB": {"O": 0.17}, "net_spin_moment_μB_per_formula_unit": 1.0}, "list_of_orders": [{"order": "parallel spins", "energy_meV_per_magnetic_atom": 0}, {"order": "no moments", "energy_meV_per_magnetic_atom": 6.6}]}, "structure": {"cell": {"a": 8.423}, "sites": [["Ba", "8c", 0.25, 0.25, 0.25], ["In", "4a", 0, 0, 0], ["Hf", "4b", 0.5, 0.5, 0.5], ["O", "24e", 0.2547, 0, 0]], "relaxed_in": "r²SCAN", "starting_structure": "a calculated one from the Alexandria database"}, "ground_state": {"method": "r²SCAN", "program": "dft", "energy_above_hull_meV_per_atom": 67}, "notes_on_the_results": {"notes": ["By their coarse meshes of k-points, the list's energies can be several meV off.", "The polarisation is averaged over about 0.1 eV, and is negative since it favours the minority spin.", "This is the lowest state found from seven collinear starts. The list's distances and energies, per O, are from rougher runs with fewer k-points, on the structure relaxed from parallel spins. With the full k-points, and relaxed only where that promised a gain, the best other state lies 7.6 meV per O higher.", "It is a half-metal, with its gap in the majority spin. The crystal's carriers and moments are those of holes in its anions' p bands. A functional without exact exchange spreads such holes too far, and so can a hybrid on the same symmetric structure. A real crystal would probably trap them, on single anions or in bonds between two, and not be a magnetic metal."]}}